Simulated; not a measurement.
{"subject": "A step of wet etching: the Si–Ge bond of SiF₃–GeH₃, attacked in water by H₂O₂, as an oxidant, with 3 further water molecules", "context": "The cluster is a free molecule that stands for one site of SiGe, with no lattice to hold it. The etchant is met in peroxide baths. Clusters and etchants are crossed systematically, so this needn't be a workable etch, and one step's rate isn't a film's etch rate.", "cluster_smiles": "F[Si:1](F)(F)[GeH3:2]", "etchant_smiles": "[OH:3][OH:4]", "numbered_atoms": "1 is the centre, 2 leaves it, and 3 or an atom like it attacks, and parts from 4. Protons on N, O, S and halogens are free to move, so the names are of the starting forms.", "total_charge": 0, "method": {"search": "A learned potential (OrbMol-v2), with a correction for the solvent that we fitted to DFT, searched at random for the complexes, intermediates and saddles, with protons passing directly or by way of the other molecules. It kept only paths on which the named etchant breaks the named bond, though a water may bind the centre too, and which leave the cluster's other bonds whole. So an attack by another of the molecules, on another bond or on a capping group may be faster. Most of that search ran on a quicker network that we taught to copy the potential, which then refined the lowest. All structures are closed shells, so no path by way of radicals, or of the solid's own electrons and holes, was searched.", "structures_and_vibrations": "B3LYP-D4 in PySCF, in a C-PCM continuum of water with SMD's radii (but at least 2 Å for metals), then converged the lowest candidates, followed each saddle downhill to both its ends by relaxations in short steps, and gave the vibrations, by differences of its forces. Its basis is def2-SVP on H to F, and def2-TZVP on heavier atoms without the main groups' f functions, with diffuse functions on N, chalcogens and halogens. Every structure, vibration and energy here is from DFT or beyond. ", "energies": "Final energies are single points by PySCF, in the def2-TZVPD basis with density fitting, in SMD's continuum of water at 25 °C, with SMD18's radii for Br and I and at least 2 Å for each metal. Elements past Kr have def2's scalar-relativistic core potentials, and there is no other relativity, no spin–orbit coupling and no counterpoise correction. The second continuum is C-PCM, with 1.2 times the van der Waals radii (1.32 Å for H, and at least 2.4 Å for metals) and no surface tensions. The values in a vacuum are on the same structures. There most ions with two or more negative charges don't bind their last electrons, which only the basis holds in. CCSD(T) is a composite estimate of its basis limit in a vacuum, with ωB97M-V's solvation energy added: Hartree–Fock in quadruple zeta, MP2's correlation extrapolated from triple and quadruple zeta (both by PySCF), and Psi4's DLPNO-CCSD(T) less its local MP2 in triple zeta, with its normal cut-offs, but for a tight one on pairs and looser ones on triples. The bases are jun-cc-pV(n+d)Z for H, B to F and Al to Cl, cc-pwCVnZ for the d block, and aug-cc-pwCVnZ less its highest diffuse shell for the heavier p block, with core potentials from Cu on. The d block's outer cores and the heavier p block's d shells are correlated, and other cores are frozen. On 14 small reactions of ours, the local approximation was 0.014 eV (0.6% of their mean size) from canonical CCSD(T) on average, and at most 0.04 eV (3%), and bound every complex a little too weakly.", "charges_and_bond_orders": "Charges, Wiberg's bond orders (both in intrinsic atomic orbitals) and frontier levels are ωB97M-V's in SMD. Atoms are numbered by their lines in that point's own structure, and angles are in degrees.", "free_energies": "A free energy adds to each method's energy the zero-point and thermal terms of a rigid rotor and harmonic oscillator, with Grimme's free-rotor entropy for soft modes, at 1 mol/L. Each state is the lowest arrangement that was found for it, with no symmetry number or entropy of conformers, so values are for one bond. Changes of conformer and of hydrogen bonds, the moves of protons away from an intermediate's centre or within the reactants' and products' complexes, and a metal's uptake of water are all taken to be fast.", "barriers_and_rates": "The barrier is the largest rise in free energy along the path, from the separate reactants, their complex, or any intermediate that is reached before that rise's top. B3LYP-D4, with estimated thermal terms, judges which minima off the path are so reached. But where such a minimum seemed deep enough to raise the barrier, and its way in lay within about 30 kJ/mol of that top, ωB97M-V at 25 °C settles it for all methods. Every method's barrier is along the path that is lowest by ωB97M-V, which needn't be its own lowest. Rates are Eyring's, with no tunnelling or recrossing. The continuum is that of pure water at 25 °C at every temperature, which is a rough stand-in for a hot or concentrated bath, and its own entropy is counted in the energy. Bringing molecules together costs a gas's entropy here, so a barrier from the separate reactants probably grows too fast with temperature, by roughly 15 kJ/mol in 100 K, and these rates give no reliable activation energy."}, "known_errors": "These calculations missed their check against measurements, in every method. On 31 measured rates of molecules in water, ωB97M-V's barriers are 13 kJ/mol (17%) off on average, which is over a hundredfold in rate. It orders 49 of 53 clearly different pairs of molecules' rates rightly, but its differences are about as far off as the measured ones are large. Against 19 etch rates of Si, Ge and their compounds, each taken as one site's barrier, it's 27 kJ/mol (30%) off, and orders only 16 of 21 clear pairs rightly, so it doesn't predict selectivities. Its 22 activation energies are 30 kJ/mol (51%) too low on average. No molecule tested an oxidation, fluoride's attack on Si, or any bond of Si or Ge but Si–O, and nothing tested HfO₂, ZrO₂, a low-k film or any III–V compound but AlN. For bonds of Ge, ωB97M-V rightly makes SiGe slower than Si in TMAH, but with a barrier 40 kJ/mol (46%) too high. That of Ge in H₂O₂ is 57 (83%) too high, which wrongly makes it slower than Si there, though it really etches far faster. In our oxidations by peroxides, ωB97M-V is on average 14 kJ/mol (about 12% of the barrier) above CCSD(T) at 100 highest saddles whose O–O is over 1.7 Å, by up to 49, but on average level with it at 292 shorter ones. So a barrier with a long O–O is probably too high, and its choice between two mechanisms with unlike O–O lengths is unreliable. The products' complex is the lowest oxidised form that was found, which may lie further steps beyond the last saddle. In our own tests, three new searches in place of the one, with an earlier and less thorough way of following them up, moved 102 barriers by 4 kJ/mol (6%) on average, 13 of them by over 10, and by at most 26. Converging and vibrating the structures again in a triple-zeta basis on every atom moved 21 smaller cases' barriers by 1.2 kJ/mol (1.4%) on average, and by at most 4. The forces leave out the grid's response. Adding it, on a finer grid, moved 34 structures' free energies by 0.3 kJ/mol on average (0.4% of a typical barrier), and by at most 3.", "separate_reactants": {"about": "The zero of every level is the cluster alone at 1 mol/L, and the etchant together with its waters at 1 mol/L, each in the continuum.", "cluster": {"centre": "Si2", "centre's_charge": 1.71, "centre's_neighbours": [{"atoms": "Si2–Ge5", "group": "GeH₃, which leaves", "length_ang": 2.375, "bond_order": 0.94, "charge": 0.2}, {"atoms": "Si2–F1", "group": "F", "length_ang": 1.605, "bond_order": 0.64, "charge": -0.58, "hydrogen_bonds_accepted": 0, "angle_from_the_leaving_atom": 114}, {"atoms": "Si2–F3", "group": "F", "length_ang": 1.605, "bond_order": 0.64, "charge": -0.58, "hydrogen_bonds_accepted": 0, "angle_from_the_leaving_atom": 114}, {"atoms": "Si2–F4", "group": "F", "length_ang": 1.605, "bond_order": 0.64, "charge": -0.58, "hydrogen_bonds_accepted": 0, "angle_from_the_leaving_atom": 114}], "highest_filled_eV": -11.028, "lowest_empty_eV": 0.856}, "etchant_with_its_waters": {"molecules": "H₂O₂ + 3 H₂O", "highest_filled_eV": -10.452}}, "mechanism": "oxidation in several steps", "lowest_path_found": [{"point": "the reactants' complex", "molecules": "GeSiH₃F₃ + H₂O₂ + 3 H₂O", "free_energy_at_25_C_kJ_per_mol": {"ωB97M-V": 27.4, "PBE0-D3(BJ)": 31.4, "r²SCAN-D4": 25.2, "LC-ωPBE-D3(BJ)": 31.6, "ωB97M-V in C-PCM": 26.5}, "energy_without_thermal_terms_by_ωB97M-V_kJ_per_mol": -23.1, "centre": "Si2", "centre's_charge": 1.68, "centre's_neighbours": [{"atoms": "Si2–Ge5", "group": "GeH₃, which leaves", "length_ang": 2.374, "bond_order": 0.93, "charge": 0.2}, {"atoms": "Si2–F1", "group": "F", "length_ang": 1.607, "bond_order": 0.64, "charge": -0.57, "hydrogen_bonds_accepted": 0, "angle_from_the_leaving_atom": 117}, {"atoms": "Si2–F3", "group": "F", "length_ang": 1.606, "bond_order": 0.64, "charge": -0.57, "hydrogen_bonds_accepted": 0, "angle_from_the_leaving_atom": 118}, {"atoms": "Si2–F4", "group": "F", "length_ang": 1.618, "bond_order": 0.62, "charge": -0.59, "hydrogen_bonds_accepted": 0, "angle_from_the_leaving_atom": 109}], "imaginary_modes_counted_as_real_per_cm": ["7i"]}, {"point": "saddle 1", "what": "Between the two ends of its descents, Si2–O6 forms and H14 moves from O6 to O9.", "unstable_mode_per_cm": "376i", "that_mode_mostly_changes": ["O9–H14", "O6–H14"], "free_energy_at_25_C_kJ_per_mol": {"ωB97M-V": 37.3, "PBE0-D3(BJ)": 35.4, "r²SCAN-D4": 24.1, "LC-ωPBE-D3(BJ)": 35.7, "ωB97M-V in C-PCM": 36.7}, "energy_without_thermal_terms_by_ωB97M-V_kJ_per_mol": -12.7, "centre": "Si2", "centre's_charge": 1.67, "centre's_neighbours": [{"atoms": "Si2–Ge5", "group": "GeH₃, which leaves", "length_ang": 2.385, "bond_order": 0.9, "charge": 0.15}, {"atoms": "Si2–F1", "group": "F", "length_ang": 1.631, "bond_order": 0.61, "charge": -0.59, "hydrogen_bonds_accepted": 0, "angle_from_the_leaving_atom": 122}, {"atoms": "Si2–F3", "group": "F", "length_ang": 1.633, "bond_order": 0.6, "charge": -0.59, "hydrogen_bonds_accepted": 0, "angle_from_the_leaving_atom": 124}, {"atoms": "Si2–F4", "group": "F", "length_ang": 1.675, "bond_order": 0.54, "charge": -0.63, "hydrogen_bonds_accepted": 0, "angle_from_the_leaving_atom": 94}, {"atoms": "Si2–O6", "group": "OH(O)", "length_ang": 1.956, "bond_order": 0.36, "charge": -0.42, "hydrogen_bonds_accepted": 0, "angle_from_the_leaving_atom": 90}], "other_changing_bonds": [{"atoms": "O6–H14", "length_ang": 1.181, "bond_order": 0.44}, {"atoms": "O9–H14", "length_ang": 1.237, "bond_order": 0.39}]}, {"point": "intermediate 1", "what": "an adduct", "molecules": "GeSiH₄O₂F₃⁻ + H₃O⁺ + 2 H₂O", "free_energy_at_25_C_kJ_per_mol": {"ωB97M-V": 33.2, "PBE0-D3(BJ)": 31.1, "r²SCAN-D4": 18.0, "LC-ωPBE-D3(BJ)": 34.9, "ωB97M-V in C-PCM": 42.5}, "energy_without_thermal_terms_by_ωB97M-V_kJ_per_mol": -24.4, "centre": "Si2", "centre's_charge": 1.68, "centre's_neighbours": [{"atoms": "Si2–Ge5", "group": "GeH₃, which leaves", "length_ang": 2.407, "bond_order": 0.85, "charge": 0.12}, {"atoms": "Si2–F1", "group": "F", "length_ang": 1.638, "bond_order": 0.6, "charge": -0.6, "hydrogen_bonds_accepted": 0, "angle_from_the_leaving_atom": 125}, {"atoms": "Si2–F3", "group": "F", "length_ang": 1.654, "bond_order": 0.57, "charge": -0.59, "hydrogen_bonds_accepted": 1, "angle_from_the_leaving_atom": 125}, {"atoms": "Si2–F4", "group": "F", "length_ang": 1.696, "bond_order": 0.51, "charge": -0.64, "hydrogen_bonds_accepted": 0, "angle_from_the_leaving_atom": 89}, {"atoms": "Si2–O6", "group": "O(O)", "length_ang": 1.797, "bond_order": 0.52, "charge": -0.53, "hydrogen_bonds_accepted": 1, "angle_from_the_leaving_atom": 86}]}, {"point": "saddle 2", "what": "Between the two ends of its descents, Ge5–O7 forms, Si2–Ge5 breaks, O6–O7 breaks and H19 moves from O9 to O6.", "unstable_mode_per_cm": "381i", "that_mode_mostly_changes": ["O6–O7", "Ge5–O7"], "free_energy_at_25_C_kJ_per_mol": {"ωB97M-V": 62.1, "PBE0-D3(BJ)": 46.5, "r²SCAN-D4": 10.9, "LC-ωPBE-D3(BJ)": 78.3, "ωB97M-V in C-PCM": 68.3}, "energy_without_thermal_terms_by_ωB97M-V_kJ_per_mol": 6.9, "centre": "Si2", "centre's_charge": 1.78, "centre's_neighbours": [{"atoms": "Si2–Ge5", "group": "GeH₃, which leaves", "length_ang": 2.499, "bond_order": 0.65, "charge": 0.12}, {"atoms": "Si2–F1", "group": "F", "length_ang": 1.637, "bond_order": 0.58, "charge": -0.6, "hydrogen_bonds_accepted": 0, "angle_from_the_leaving_atom": 94}, {"atoms": "Si2–F3", "group": "F", "length_ang": 1.641, "bond_order": 0.57, "charge": -0.6, "hydrogen_bonds_accepted": 0, "angle_from_the_leaving_atom": 92}, {"atoms": "Si2–F4", "group": "F", "length_ang": 1.669, "bond_order": 0.55, "charge": -0.59, "hydrogen_bonds_accepted": 1, "angle_from_the_leaving_atom": 170}, {"atoms": "Si2–O7", "group": "O(O)", "length_ang": 1.68, "bond_order": 0.7, "charge": -0.57, "hydrogen_bonds_accepted": 0, "angle_from_the_leaving_atom": 75}], "other_changing_bonds": [{"atoms": "Ge5–O7", "length_ang": 2.614, "bond_order": 0.15}, {"atoms": "O6–O7", "length_ang": 1.618, "bond_order": 0.8}, {"atoms": "O6–H19", "length_ang": 1.538, "bond_order": 0.18}, {"atoms": "O9–H19", "length_ang": 1.029, "bond_order": 0.65}], "other_imaginary_modes_counted_as_real_per_cm": ["74i"]}, {"point": "the products' complex", "molecules": "GeSiH₄O₂F₃⁻ + H₃O⁺ + 2 H₂O", "free_energy_at_25_C_kJ_per_mol": {"ωB97M-V": -449.3, "PBE0-D3(BJ)": -434.3, "r²SCAN-D4": -455.4, "LC-ωPBE-D3(BJ)": -447.9, "ωB97M-V in C-PCM": -444.0}, "energy_without_thermal_terms_by_ωB97M-V_kJ_per_mol": -511.9, "centre": "Si2", "centre's_charge": 2.0, "centre's_neighbours": [{"atoms": "Si2–Ge5", "group": "GeH₃(O), which leaves", "length_ang": 3.162, "bond_order": 0, "charge": 0.83}, {"atoms": "Si2–F1", "group": "F", "length_ang": 1.642, "bond_order": 0.59, "charge": -0.6, "hydrogen_bonds_accepted": 0}, {"atoms": "Si2–F3", "group": "F", "length_ang": 1.691, "bond_order": 0.51, "charge": -0.65, "hydrogen_bonds_accepted": 0}, {"atoms": "Si2–F4", "group": "F", "length_ang": 1.716, "bond_order": 0.49, "charge": -0.64, "hydrogen_bonds_accepted": 0}, {"atoms": "Si2–O6", "group": "O(Ge)", "length_ang": 1.673, "bond_order": 0.67, "charge": -0.93, "hydrogen_bonds_accepted": 1}, {"atoms": "Si2–O8", "group": "OH", "length_ang": 1.676, "bond_order": 0.68, "charge": -0.88, "hydrogen_bonds_accepted": 1}], "imaginary_modes_counted_as_real_per_cm": ["15i"]}], "barrier": {"at_25_C_kJ_per_mol": {"ωB97M-V": 62.1, "PBE0-D3(BJ)": 46.5, "r²SCAN-D4": 25.2, "LC-ωPBE-D3(BJ)": 78.3, "ωB97M-V in C-PCM": 68.3}, "range_over_the_methods_kJ_per_mol": 53.1, "that_range_as_percent_of_ωB97M-V's_barrier": 85, "by_ωB97M-V_it_runs": "from the separate reactants to saddle 2", "its_parts_by_ωB97M-V_kJ_per_mol": {"energy_in_a_vacuum": -12.1, "the_continuum": 19.0, "zero_point_energy": 0.5, "thermal_enthalpy": -1.5, "minus_T_times_entropy": 56.2}, "the_same_rise_by_the_structures'_B3LYP-D4_kJ_per_mol": 44.8}, "rates": [{"celsius": 25, "barrier_by_ωB97M-V_kJ_per_mol": 62.1, "log10_of_the_rate_per_second_with_1_mol_per_L_of_etchant": {"ωB97M-V": 1.9, "PBE0-D3(BJ)": 4.7, "r²SCAN-D4": 8.4, "LC-ωPBE-D3(BJ)": -0.9, "ωB97M-V in C-PCM": 0.8}, "log10_of_the_dilute_rate_constant_from_the_separate_reactants_by_ωB97M-V_L_per_mol_s": 1.9}, {"celsius": 80, "barrier_by_ωB97M-V_kJ_per_mol": 73.0, "log10_of_the_rate_per_second_with_1_mol_per_L_of_etchant": {"ωB97M-V": 2.1, "PBE0-D3(BJ)": 4.4, "r²SCAN-D4": 7.7, "LC-ωPBE-D3(BJ)": -0.3, "ωB97M-V in C-PCM": 1.2}}], "other_minima": [{"point": "intermediate 2", "what": "an adduct", "molecules": "GeSiH₅OF₃ + H₂O₂ + 2 H₂O", "free_energy_at_25_C_kJ_per_mol": {"ωB97M-V": 27.4, "PBE0-D3(BJ)": 26.6, "r²SCAN-D4": 19.2, "LC-ωPBE-D3(BJ)": 24.8, "ωB97M-V in C-PCM": 32.9}, "energy_without_thermal_terms_by_ωB97M-V_kJ_per_mol": -29.1, "centre": "Si2", "centre's_charge": 1.69, "centre's_neighbours": [{"atoms": "Si2–Ge5", "group": "GeH₃, which leaves", "length_ang": 2.389, "bond_order": 0.89, "charge": 0.13}, {"atoms": "Si2–F1", "group": "F", "length_ang": 1.733, "bond_order": 0.46, "charge": -0.62, "hydrogen_bonds_accepted": 1, "angle_from_the_leaving_atom": 91}, {"atoms": "Si2–F3", "group": "F", "length_ang": 1.694, "bond_order": 0.51, "charge": -0.64, "hydrogen_bonds_accepted": 0, "angle_from_the_leaving_atom": 94}, {"atoms": "Si2–F4", "group": "F", "length_ang": 1.638, "bond_order": 0.61, "charge": -0.6, "hydrogen_bonds_accepted": 0, "angle_from_the_leaving_atom": 123}, {"atoms": "Si2–O8", "group": "OH₂", "length_ang": 1.733, "bond_order": 0.57, "charge": -0.73, "hydrogen_bonds_accepted": 0, "angle_from_the_leaving_atom": 123}]}], "net_reaction": {"about": "That bond's reaction with the neutral reagent, between separate molecules in the continuum with no explicit water, each at 1 mol/L but for water, which is pure. The path's own products may differ from these, as by taking up water. Against eight measured equilibria, ωB97M-V's net reactions are 28 kJ/mol (109%) too favourable for the four in which HF replaces a borate's OH, and 6 (47%) off on average for the rest.", "smiles": "F[Si](F)(F)[GeH3] + OO >> F[Si](F)(F)[O][GeH3] + O", "free_energy_at_25_C_kJ_per_mol": {"ωB97M-V": -467.9, "PBE0-D3(BJ)": -449.4, "r²SCAN-D4": -462.0, "LC-ωPBE-D3(BJ)": -461.7, "CCSD(T)": -478.6, "ωB97M-V in C-PCM": -467.4}, "energy_without_thermal_terms_by_ωB97M-V_kJ_per_mol": -483.6}, "other_saddles_or_held_points": {"about": "These are the structures' own B3LYP-D4 energies, with no thermal terms, above the reactants' complex. None is on the paths above.", "list": [{"between": ["the reactants' complex", "intermediate 2"], "is_a_saddle": true, "energy_kJ_per_mol": 7.9, "changing_bonds_ang": ["Si–O 2.20"]}, {"between": ["intermediate 2", "an adduct"], "is_a_saddle": true, "energy_kJ_per_mol": 13.1, "changing_bonds_ang": ["O–H 1.18", "O–H 1.23"]}]}, "starts_in_the_search": 9445, "series": ["Si–GeH₃, with F or GeH₃ on the centre, in which what changes is the number of GeH₃ groups on the centre", "Si–GeH₃, with H or F on the centre, in which what changes is the number of F groups on the centre", "Si–GeH₃, with OH or F on the centre, in which what changes is the number of F groups on the centre", "MF₃–M′H₃, in which what changes is the elements M and M′", "SiF₃–GeH₃ with each etchant"], "structures_ang": {"the separate cluster": ["F -0.537 0.198 -2.225", "Si 0.325 -0.375 -0.998", "F 0.239 -1.971 -1.153", "F 1.845 -0.012 -1.363", "Ge -0.368 0.425 1.128", "H -0.158 1.944 1.137", "H 0.503 -0.270 2.182", "H -1.849 0.060 1.293"], "the reactants' complex": ["F 0.532 0.024 1.517", "Si 0.653 -1.573 1.381", "F -0.813 -2.173 1.645", "F 1.420 -1.959 2.752", "Ge 1.888 -2.409 -0.465", "O -0.940 -0.964 -0.775", "O -0.552 -0.170 -1.911", "O -2.746 0.590 0.391", "O -1.245 2.866 0.438", "O 1.011 1.772 -0.776", "H 2.330 -1.215 -1.319", "H 0.990 -3.359 -1.264", "H 3.113 -3.155 0.087", "H -1.675 -0.418 -0.362", "H 0.063 0.502 -1.519", "H -3.539 0.766 -0.138", "H -2.261 1.455 0.432", "H -1.015 3.145 1.337", "H -0.398 2.558 0.041", "H 1.625 1.414 -0.115", "H 1.559 2.302 -1.377"], "saddle 1": ["F 0.297 1.435 -0.719", "Si 1.146 0.253 -1.455", "F 0.269 -0.535 -2.585", "F 1.811 1.305 -2.577", "Ge 3.261 -0.484 -0.632", "O 0.228 -1.006 -0.273", "O 0.538 -0.707 1.094", "O -1.069 1.300 2.308", "O -2.182 -1.177 -0.349", "O -3.104 1.093 0.524", "H 3.850 0.592 0.303", "H 4.226 -0.651 -1.824", "H 3.186 -1.816 0.134", "H -0.949 -1.080 -0.324", "H 0.814 -1.574 1.444", "H -0.511 0.565 1.979", "H -1.326 1.040 3.206", "H -2.586 -0.285 -0.076", "H -2.470 -1.351 -1.261", "H -2.400 1.268 1.202", "H -3.028 1.814 -0.120"], "intermediate 1": ["F -1.223 0.760 3.117", "Si -1.234 0.558 1.492", "F -1.683 -0.992 1.130", "F -2.849 1.067 1.395", "Ge -0.648 2.247 -0.120", "O 0.505 0.107 1.481", "O 0.864 -0.989 2.382", "O 1.463 -0.992 -0.639", "O -0.418 -2.735 -0.710", "O 1.431 0.459 -2.771", "H -1.137 3.618 0.399", "H 0.853 2.382 -0.448", "H -1.394 1.974 -1.445", "H 1.128 -0.452 0.162", "H 1.368 -0.516 3.068", "H 0.772 -1.744 -0.739", "H 1.425 -0.406 -1.477", "H -0.174 -3.600 -0.341", "H -0.989 -2.319 -0.035", "H 0.713 0.196 -3.371", "H 1.226 1.377 -2.528"], "saddle 2": ["F 2.792 1.502 0.846", "Si 1.380 0.759 0.481", "F 0.856 -0.103 1.775", "F 2.153 -0.569 -0.169", "Ge -0.027 2.730 1.101", "O 0.581 0.172 -2.204", "O 0.462 1.099 -0.883", "O 0.860 -3.041 -0.178", "O -0.971 -1.687 -1.371", "O -2.466 -0.524 0.387", "H 0.176 3.999 0.240", "H -1.547 2.426 1.104", "H 0.337 3.123 2.561", "H 0.139 0.782 -2.821", "H -2.176 0.394 0.523", "H 1.478 -2.296 -0.039", "H 0.627 -3.350 0.713", "H -0.310 -2.292 -0.873", "H -0.393 -0.943 -1.786", "H -1.564 -1.239 -0.668", "H -2.385 -0.941 1.260"], "the products' complex": ["F 1.378 -0.195 -2.942", "Si 1.070 0.185 -1.374", "F -0.579 0.293 -1.734", "F 2.754 0.088 -1.058", "Ge 1.972 -2.017 0.708", "O 0.761 -1.059 -0.298", "O -2.724 0.600 0.969", "O 1.046 1.791 -0.897", "O -1.622 -1.534 0.322", "O -1.010 2.629 0.696", "H 1.051 -2.983 1.467", "H 2.686 -1.033 1.641", "H 2.909 -2.738 -0.265", "H -0.628 -1.334 0.045", "H -2.101 1.374 0.840", "H -2.095 -0.620 0.603", "H -0.272 2.369 0.090", "H -1.600 -2.118 1.101", "H 1.901 2.125 -0.585", "H -1.414 3.409 0.284", "H -3.482 0.770 0.388"], "intermediate 2": ["F -1.489 -0.596 0.847", "Si 0.086 -0.331 1.519", "F 1.681 -0.203 2.075", "F -0.294 -1.342 2.751", "Ge -0.306 2.024 1.603", "O -2.863 0.917 -0.922", "O -1.857 1.062 -1.936", "O 0.705 -1.131 0.111", "O 3.198 -1.426 -0.381", "O -0.554 -1.371 -2.038", "H -0.243 2.604 0.170", "H -1.707 2.351 2.160", "H 0.740 2.780 2.450", "H -2.424 0.326 -0.265", "H -1.268 1.755 -1.576", "H 0.146 -1.274 -0.768", "H 1.712 -1.225 -0.067", "H 3.331 -1.740 -1.290", "H 3.690 -0.590 -0.330", "H -1.229 -2.068 -2.012", "H -1.053 -0.521 -2.101"]}, "run_times": ["search by a learned potential (OrbMol-v2) plus a model of solvation, 2 runs (13 to 21 atoms): 121 to 1,486 s each on 16 vCPUs (AMD EPYC).", "convergence of saddles, with the descents to their ends, by B3LYP-D4 in C-PCM water, in PySCF, 5 runs (21 atoms): 248 to 697 s each on 8 vCPUs (AMD EPYC, Intel Xeon).", "relaxation of the lowest candidates by B3LYP-D4 in C-PCM water, in PySCF, 5 runs (21 atoms): 281 to 411 s each on 8 vCPUs (AMD EPYC).", "vibrations by B3LYP-D4 in C-PCM water, in PySCF, 6 runs (21 atoms): 374 to 610 s each on 16 vCPUs (AMD EPYC, Intel Xeon).", "search by a learned potential (OrbMol-v2) plus a model of solvation, 4 runs (3 to 9 atoms): 10 to 144 s each on 4 vCPUs (AMD EPYC).", "relaxation of the lowest candidates by B3LYP-D4 in C-PCM water, in PySCF, 5 runs (3 to 13 atoms): 17 to 270 s each on 4 vCPUs (AMD EPYC).", "vibrations by B3LYP-D4 in C-PCM water, in PySCF, 5 runs (3 to 13 atoms): 7 to 184 s each on 4 vCPUs (AMD EPYC, Intel Xeon).", "def2-TZVPD single points in PySCF, in four functionals in SMD water, and in ωB97M-V also in C-PCM and a vacuum, 11 runs (3 to 21 atoms): 18 to 629 s each on 4 vCPUs (AMD EPYC, Intel Xeon)."]}